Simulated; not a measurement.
{"formula": "IrCu4Zn", "space_group": "Cmmm", "property": "electric field gradients and quadrupole couplings", "method": {"name": "r²SCAN", "program": "dft", "known_error": "These runs use's own PAW data, which differ from the ground state's."}, "notes": ["The gradients are for atoms at rest. Vzz is the tensor's principal value of largest size. A coupling is the size of eQVzz/h, for the isotope's tabulated quadrupole moment Q (Stone, IAEA, INDC(NDS)-0833, 2021). A site's number counts its element's sites in the structure's order.", "Spin–orbit coupling is left out, which can move the gradients at and beside Ir. In our tests it moved some heavy elements' by next to nothing, and Bi's in Bi₂Se₃ by over half."], "caution": "Some of these results are doubtful; see the notes after them.", "structure": {"cell": {"a": 3.698, "b": 10.914, "c": 3.646}, "sites": [["Ir", "2a", 0, 0, 0], ["Cu", "4i", 0, 0.328, 0], ["Cu", "4j", 0, 0.1704, 0.5], ["Zn", "2c", 0.5, 0, 0.5]], "relaxed_in": "r²SCAN", "starting_structure": "a calculated one from the Alexandria database"}, "values": {"sites": {"Ir": {"Vzz_1e21_V_per_m2": -9.3, "asymmetry": 0.21, "Vzz_axis": "along b", "isotope": "191Ir", "quadrupole_coupling_size_MHz": 184, "highest_NQR_line_MHz": 92.5}, "Cu1": {"Vzz_1e21_V_per_m2": 3.24, "asymmetry": 0.83, "isotope": "63Cu", "quadrupole_coupling_size_MHz": 17.3, "highest_NQR_line_MHz": 9.57}, "Cu2": {"Vzz_1e21_V_per_m2": 2.5, "asymmetry": 0.9, "isotope": "63Cu", "quadrupole_coupling_size_MHz": 13.3, "highest_NQR_line_MHz": 7.49}, "Zn": {"Vzz_1e21_V_per_m2": 5.34, "asymmetry": 0.03, "isotope": "67Zn", "quadrupole_coupling_size_MHz": 15.7, "highest_NQR_line_MHz": 4.72}}}, "ground_state": {"method": "r²SCAN", "program": "dft", "energy_above_hull_meV_per_atom": 44, "magnetic_order": "none"}, "notes_on_the_results": {"notes": ["By Löwdin's projections in the DFT code, Ir's d orbitals hold 8.53 electrons, and dxy + dx²−y² − (dxz + dyz)/2 − dz² is −0.02, with z along the axis of Vzz. These counts move charge from anions to cations, so they compare only between sites with like neighbours, and to about 0.03 electron. A positive imbalance makes Vzz more positive, but uneven p orbitals, which aren't counted, often outweigh it.", "The gradient at Ir is less sure than the known error says.", "At Cu1, Cu2 and Zn, a coarser mesh of k-points may change the gradient by up to a quarter, or by 0.04 × 10²¹ V/m² where it is small.", "Where the asymmetry is near 1, Vzz's sign and axis say little."]}, "run_times": {"this_property": ["r²SCAN single point with electric field gradients (6 atoms, 5,346 k-points): 59 s on 4 vCPUs (Intel Xeon).", "r²SCAN single point with electric field gradients on a coarser k-mesh as a check (6 atoms, 2,496 k-points): 30 s on 4 vCPUs (Intel Xeon).", "r²SCAN single point (6 atoms, 1,200 k-points): 29 s on 4 vCPUs (AMD EPYC).", "Together these used 7.9 vCPU-minutes."]}}